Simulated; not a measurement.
{"formula": "Au7InGe2", "space_group": "I4/mmm", "property": "band gap", "method": {"name": "HSE06, without phonons or spin–orbit coupling", "program": "dft", "known_error": "In our tests HSE06 closed several narrow gaps, of up to 0.3 eV, and an optical one of 0.75 eV. A zero can also be false where the real crystal has a lower symmetry."}, "values": {"band_gap_eV": 0.0, "band_gap_with_spin_orbit_eV": null}, "structure": {"cell": {"a": 4.332, "c": 20.247}, "sites": [["Au", "2a", 0, 0, 0], ["Au", "4d", 0, 0.5, 0.25], ["Au", "8g", 0, 0.5, 0.0975], ["In", "2b", 0, 0, 0.5], ["Ge", "4e", 0, 0, 0.1744]], "relaxed_in": "r²SCAN", "starting_structure": "a calculated one from the Alexandria database"}, "ground_state": {"method": "r²SCAN", "program": "dft", "energy_above_hull_meV_per_atom": 86, "band_gap_eV": 0.0, "band_gap_with_spin_orbit_eV": 0.0, "magnetic_order": "none"}, "notes_on_the_results": {"notes": ["HSE06 with spin–orbit coupling wasn't run, since so plain a metal would have no gap with it either."]}, "run_times": {"this_property": ["HSE06 single point with band energies (10 atoms, 147 k-points, bands at 10 k-points): 48 s on 16 vCPUs (AMD EPYC)."]}}